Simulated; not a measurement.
{"subject": "a clean grain boundary", "material": "Rh (fcc)", "boundary": "Σ93 (825)[11-2] symmetric tilt boundary", "method": "Plane-wave PAW DFT in our DFT code, at 0 K, without vibrations or spin–orbit coupling. The cell is a periodic bicrystal of 122 atoms, with two equivalent boundaries about 12 Å apart. r²SCAN relaxed its atoms (to 0.01 eV/Å, from a shaken start in place of the program's test for saddles) and its third vector, with the other two held at r²SCAN's bulk lattice. The boundary's energy is the bicrystal's excess over the perfect crystal, on the same k-points in the plane. The work of separation is the energy to part one boundary into two faces in the same repeat, so it has no plastic work and no larger reconstruction. The faces are as the cut leaves them, and may keep part of the boundary. r²SCAN relaxed the faces on a coarser mesh, and their energy is on the bicrystal's. The values in PBEsol and RPBE are single points on r²SCAN's structures, scaled evenly to each method's own bulk volume. The bicrystal's mesh has 56 k-points, a Gaussian smearing of 0.15 eV is extrapolated to none, and the smooth cutoff's middle is 450 eV in r²SCAN, 450 eV in PBEsol and 450 eV in RPBE. The search for lower electronic states was on for these energies.", "search": "Potentials only proposed the structures. 665 trials, many with annealing, varied the grains' slide and the boundary's number of atoms, in repeats of up to 2 coincidence cells. Most ran on the learned potential NEP89, and the learned potential PET-MAD ranked the best. The first two searches, which were independent, ended on the same energy. r²SCAN relaxed 5 candidates, and this is the lowest that ended soundly, or the simplest within 0.003 J/m² plus 0.7% of it. The cut is the weakest that the potential found among 106 flat and wavy ones, with the two weakest compared in r²SCAN.", "lab_check": "This sort missed its lab check, of clean boundaries in metals. The median of three of our higher-energy boundaries stood for a polycrystal. The energies were measured hot, and ours are at 0 K. Works of separation are unchecked.", "our_tests": "These are of samples from all our crystals. Of 62 boundaries searched again, about three times as long and from other seeds, 4 fell by 3 to 5% in energy and no other by over 1%. In 30, grains 1.7 times as thick changed the energy by 1.3% on average (at most 6.5%), and the excess volume by 0.03 Å (10% of its mean). Relaxing 13 again, with no symmetry and the program's own tolerances and test for saddles, left 12 within 0.5%, while one grain of the other transformed. On six, VASP's r²SCAN was within 3% of our DFT code's in the work of separation, and in the energy within 4%, or 0.003 J/m² for a twin of 0.02.", "geometry": {"relation": "The upper grain is the lower one turned by 180° about the boundary's normal.", "disorientation_deg": 35.2, "lower_grain's_directions": {"x": "[11-2]", "y": "[-372]"}, "r²SCAN_lattice_constants_A": [3.801, 3.801, 3.801], "in_series": ["symmetric tilt about [11-2], at 127.8° (the tilt angle, which is 0° on (1-10))"]}, "boundary_energy_J_m2": {"r²SCAN": 1.564, "PBEsol": 1.725, "RPBE": 1.403}, "work_of_separation_J_m2": {"r²SCAN": 3.88, "PBEsol": 4.23, "RPBE": 3.05}, "agreement": "The methods agree on the sign of the boundary's energy, and span 21% of r²SCAN's value. The methods agree on the sign of the work of separation, and span 30% of r²SCAN's value.", "r²SCAN_plain_faces": {"about": "r²SCAN relaxed the perfect crystal's slab, 14 Å thick or more and in its smallest repeat, at the flat cut on this plane that the potential found weakest. Where the grains' planes differ, it's the mean of their two slabs. The work to those faces is the work of that cleaving less the boundary's energy.", "work_of_cleaving_the_perfect_crystal_J_m2": 5.45, "work_of_separation_to_those_faces_J_m2": 3.88}, "r²SCAN_form": {"about": "A bond joins atoms within 3.24 Å. An atom is disturbed if its nearest shells, of twelve or more atoms, lie, as a root mean square, over a tenth of the shortest bond from their places in either grain. A hole's radius is the distance from its middle to the nearest nucleus. Counts are for one boundary.", "excess_volume_A3_per_A2": 0.32, "repeat_in_coincidence_cells": 1, "repeat's_area_A2": 69.6, "the_boundary's_plane_is": "no mirror or glide plane", "disturbed_atoms_per_nm2": 34.5, "net_bonds_missing_per_nm2": 17.2, "bonds_cut_in_separation_per_nm2": 45.9, "shortest_distances_A": {"bicrystal": {"Rh–Rh": 2.37}, "bulk": {"Rh–Rh": 2.69}}, "roomiest_hole's_radius_A": {"bicrystal": 2.19, "bulk": 1.9}}, "r²SCAN_sites": {"about": "The 12 most disturbed of the boundary's unlike sites, and then the bulk's.", "columns": ["element", "height_over_the_boundary_A", "in_each_repeat", "bonds", "shortest_bond_A", "mean_bond_A", "voronoi_volume_A3", "bader_charge_e"], "rows": [["Rh", 0.06, 1, 11, 2.46, 2.72, 13.9, -0.01], ["Rh", 0.09, 1, 9, 2.57, 2.73, 16.4, 0.03], ["Rh", 0.06, 1, 10, 2.62, 2.65, 14.5, -0.03], ["Rh", 0.07, 1, 10, 2.53, 2.61, 13.7, -0.02], ["Rh", 0.09, 1, 12, 2.5, 2.77, 15.0, -0.02], ["Rh", 0.31, 1, 11, 2.66, 2.83, 16.8, 0.03], ["Rh", 0.09, 1, 14, 2.62, 2.87, 15.8, 0.0], ["Rh", -1.24, 1, 11, 2.64, 2.68, 14.3, -0.03], ["Rh", 1.39, 1, 11, 2.64, 2.68, 14.3, -0.03], ["Rh", -1.17, 1, 11, 2.49, 2.68, 14.1, -0.01], ["Rh", -1.8, 1, 10, 2.62, 2.68, 15.0, 0.0], ["Rh", -1.12, 1, 11, 2.37, 2.67, 13.7, -0.01], ["Rh", "bulk", null, 12, 2.69, 2.69, 13.7, 0.0]]}, "r²SCAN_other_forms": [{"repeat_in_coincidence_cells": 2, "boundary_energy_J_m2": 1.6, "excess_volume_A3_per_A2": 0.34}, {"repeat_in_coincidence_cells": 2, "boundary_energy_J_m2": 1.63, "excess_volume_A3_per_A2": 0.34}], "r²SCAN_structure": {"about": "The relaxed bicrystal, in Cartesian Å. One boundary lies at z = 12.34, and the other at about 0.", "cell": [[4.655, 0.0, 0.0], [0.0, 14.963, 0.0], [0.0, 0.0, 24.683]], "atoms": ["Rh 2.86 3.07 0.06", "Rh 1.21 12.61 0.06", "Rh 1.93 8.04 0.07", "Rh 0.54 2.15 0.09", "Rh 2.77 0.50 0.09", "Rh 4.25 6.83 0.09", "Rh 3.56 11.31 0.31", "Rh 1.97 5.63 1.25", "Rh 1.20 10.24 1.32", "Rh 0.41 14.80 1.39", "Rh 4.33 4.49 1.59", "Rh 3.56 9.03 1.77", "Rh 2.76 13.60 1.94", "Rh 1.89 3.23 2.32", "Rh 1.17 7.83 2.48", "Rh 0.40 12.42 2.57", "Rh 4.25 2.00 2.73", "Rh 3.53 6.64 3.01", "Rh 2.76 11.22 3.15", "Rh 1.95 0.81 3.34", "Rh 1.15 5.40 3.67", "Rh 0.42 10.01 3.80", "Rh 4.27 14.59 3.96", "Rh 3.49 4.19 4.20", "Rh 2.74 8.80 4.37", "Rh 1.95 13.37 4.55", "Rh 1.15 2.96 4.79", "Rh 0.40 7.58 4.98", "Rh 4.29 12.18 5.13", "Rh 3.49 1.77 5.34", "Rh 2.72 6.37 5.58", "Rh 1.98 10.99 5.76", "Rh 1.18 0.58 5.96", "Rh 0.39 5.15 6.18", "Rh 4.30 9.77 6.31", "Rh 3.50 14.34 6.53", "Rh 2.70 3.93 6.73", "Rh 1.96 8.55 6.91", "Rh 1.19 13.15 7.15", "Rh 0.38 2.73 7.35", "Rh 4.28 7.34 7.51", "Rh 3.53 11.96 7.70", "Rh 2.72 1.55 7.94", "Rh 1.94 6.12 8.12", "Rh 1.19 10.73 8.30", "Rh 0.40 0.33 8.53", "Rh 4.26 4.91 8.69", "Rh 3.53 9.52 8.81", "Rh 2.72 14.11 9.15", "Rh 1.91 3.70 9.32", "Rh 1.15 8.28 9.48", "Rh 0.43 12.93 9.76", "Rh 4.27 2.51 9.92", "Rh 3.51 7.08 10.01", "Rh 2.80 11.69 10.17", "Rh 1.91 1.33 10.54", "Rh 1.11 5.84 10.74", "Rh 0.35 10.43 10.89", "Rh 4.25 0.14 11.10", "Rh 3.45 4.67 11.18", "Rh 2.72 9.28 11.22", "Rh 1.79 11.89 12.40", "Rh 3.44 2.35 12.40", "Rh 2.72 6.93 12.41", "Rh 4.12 12.82 12.43", "Rh 1.88 14.47 12.43", "Rh 0.40 8.13 12.43", "Rh 1.10 3.65 12.65", "Rh 2.68 9.34 13.59", "Rh 3.45 4.72 13.66", "Rh 4.24 0.16 13.74", "Rh 0.32 10.48 13.93", "Rh 1.09 5.93 14.12", "Rh 1.90 1.36 14.28", "Rh 2.77 11.73 14.66", "Rh 3.49 7.14 14.82", "Rh 4.25 2.54 14.91", "Rh 0.40 12.96 15.08", "Rh 1.12 8.33 15.35", "Rh 1.89 3.74 15.49", "Rh 2.70 14.16 15.68", "Rh 3.50 9.56 16.01", "Rh 4.24 4.95 16.14", "Rh 0.38 0.37 16.30", "Rh 1.16 10.78 16.54", "Rh 1.91 6.16 16.72", "Rh 2.70 1.59 16.89", "Rh 3.50 12.00 17.13", "Rh 4.25 7.38 17.33", "Rh 0.36 2.78 17.47", "Rh 1.16 13.20 17.68", "Rh 1.93 8.59 17.92", "Rh 2.68 3.98 18.10", "Rh 3.48 14.39 18.30", "Rh 4.27 9.81 18.52", "Rh 0.36 5.20 18.65", "Rh 1.15 0.62 18.87", "Rh 1.95 11.03 19.07", "Rh 2.70 6.41 19.25", "Rh 3.47 1.81 19.49", "Rh 4.27 12.23 19.69", "Rh 0.38 7.63 19.85", "Rh 1.13 3.00 20.05", "Rh 1.93 13.42 20.28", "Rh 2.72 8.85 20.46", "Rh 3.47 4.24 20.64", "Rh 4.25 14.63 20.87", "Rh 0.39 10.05 21.03", "Rh 1.13 5.44 21.15", "Rh 1.93 0.85 21.49", "Rh 2.75 11.26 21.66", "Rh 3.51 6.68 21.82", "Rh 4.22 2.04 22.11", "Rh 0.39 12.46 22.26", "Rh 1.14 7.88 22.35", "Rh 1.85 3.28 22.51", "Rh 2.74 13.64 22.88", "Rh 3.55 9.12 23.08", "Rh 4.30 4.53 23.23", "Rh 0.41 14.82 23.44", "Rh 1.20 10.29 23.52", "Rh 1.93 5.69 23.56"]}, "notes_on_the_results": {"doubts": ["In r²SCAN the cleaved cell is spin-polarised."]}, "run_times": ["search for the boundary's low forms, on the learned potential NEP89 (in LAMMPS) and the learned potential PET-MAD, 2 runs: 811 to 1,007 s each on 16 vCPUs (AMD EPYC).", "r²SCAN relaxation of the bulk, in our DFT code (1 atoms): 15 s on 16 vCPUs (AMD EPYC).", "r²SCAN relaxation of one form of the boundary, with single points of it and of the perfect crystal, in our DFT code, 3 runs (122 to 126 atoms): 703 to 1,486 s each on 16 vCPUs (AMD EPYC).", "r²SCAN relaxation of one form of the boundary, with single points of it and of the perfect crystal, in our DFT code, 2 runs (244 to 246 atoms): 919 to 1,477 s each on 32 vCPUs (Intel Xeon).", "r²SCAN single points of the bicrystal and the perfect crystal, in our DFT code, 2 runs (122 to 244 atoms): 1,605 to 2,448 s each on 32 vCPUs (AMD EPYC).", "search for the weakest cut, on the learned potential PET-MAD (122 atoms): 178 s on 16 vCPUs (AMD EPYC).", "r²SCAN relaxation and single point of the cleaved cell, in our DFT code, 2 runs (122 atoms): 6,367 to 8,896 s each on 32 vCPUs (AMD EPYC, Intel Xeon).", "PBEsol relaxation of the bulk, in our DFT code (1 atoms): 12 s on 16 vCPUs (AMD EPYC).", "PBEsol single points of the bicrystal and the perfect crystal, in our DFT code (122 atoms): 900 s on 16 vCPUs (AMD EPYC).", "PBEsol single point of the cleaved cell, in our DFT code (122 atoms): 441 s on 32 vCPUs (AMD EPYC).", "RPBE relaxation of the bulk, in our DFT code (1 atoms): 13 s on 16 vCPUs (AMD EPYC).", "RPBE single points of the bicrystal and the perfect crystal, in our DFT code (122 atoms): 1,702 s on 16 vCPUs (Intel Xeon).", "RPBE single point of the cleaved cell, in our DFT code (122 atoms): 508 s on 32 vCPUs (AMD EPYC).", "r²SCAN single points of the bicrystal and the perfect crystal, in our DFT code, in which at least one calculation stopped for want of memory: 2,891 s on 32 vCPUs (AMD EPYC).", "r²SCAN single points of the bicrystal and the perfect crystal, in our DFT code (246 atoms): 187 s on one H100.", "search for the perfect crystal's weakest flat cut, on the learned potential PET-MAD (72 atoms): 28 s on 8 vCPUs (AMD EPYC).", "r²SCAN relaxation and single point of the cleaved cell, in our DFT code (72 atoms): 3,321 s on 16 vCPUs (AMD EPYC)."]}